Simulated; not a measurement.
{"formula": "Pb2ZrTiO6", "space_group": "P4mm", "property": "Seebeck coefficient against doping and temperature", "of": {"carriers": "holes"}, "method": {"name": "Boltzmann equation at a constant relaxation time, on HSE06's bands with spin–orbit coupling, as our own script fitted them to its levels and r²SCAN's", "program": "The DFT code and BoltzTraP2 26.3.1"}, "notes": ["BoltzTraP2 interpolated the bands from 631 k-points that symmetry leaves distinct, and misses further points near the edges by about 6 meV.", "Each mass is that of one parabolic band with as many holes and the same conductivity or Seebeck coefficient.", "The values without an axis are for grains of all orientations side by side.", "While one sign of carrier conducts, the coefficient depends on how the relaxation time changes with energy, and not on its length. The second set of values has scattering in proportion to the density of states, which in doped crystals missed measurements by more, nearly always falling short, and sometimes had the wrong sign.", "The highest power factor is sought among the dopings of 10¹⁷ to 10²¹ per cm³ that give the coefficient the carriers' own sign, and leave the Fermi level within 0.5 eV of the gap.", "Doping only moves the Fermi level in the static crystal's bands, which is crude at 10²¹ per cm³. Phonon drag and polarons are left out, and whether the crystal can be so doped or so heated isn't calculated.", "The remaining notes are on the crystal's structure and ground state.", "The gap in r²SCAN is typically 20 to 30% too narrow, by our tests.", "With spin–orbit coupling a gap in r²SCAN is usually too narrow, so it needn't be nearer the real one than the gap without."], "caution": "Some of these results are doubtful; see the notes after them.", "structure": {"cell": {"a": 5.646, "c": 4.325}, "sites": [["Pb", "2c", 0.5, 0, 0], ["Zr", "1a", 0, 0, 0.4383], ["Ti", "1b", 0.5, 0.5, 0.4484], ["O", "1a", 0, 0, 0.8945], ["O", "1b", 0.5, 0.5, 0.8512], ["O", "4d", 0.2583, 0.2583, 0.3533]], "relaxed_in": "r²SCAN", "starting_structure": "a calculated one from the Materials Project"}, "values": {"seebeck_coefficient_microvolt_per_K": null}, "ground_state": {"method": "r²SCAN", "program": "dft", "energy_above_hull_meV_per_atom": 21, "magnetic_order": "none"}, "notes_on_the_results": {"notes": ["The fit to HSE06's levels misses by more than our check allows. So the figures are only a guide, and aren't counted as this crystal's values.", "The bands are r²SCAN's, corrected by a fit to HSE06's own levels at 87 k-points. Near the edges the fit misses a point that is left out of it by about 41 meV, on average.", "The bands have a gap of 3.19 eV, against a gap of 2.63 eV in r²SCAN with spin–orbit coupling.", "Within 0.3 eV of their top, the valence bands have maxima at M (one valley, shared by 2 bands). Near the conduction band's bottom the fit misses one of HSE06's own levels by 160 meV. Valleys with a barrier of under 15 meV between them count as one.", "The remaining notes are on the crystal's structure and ground state.", "The crystal's relaxation began in space group P1 with 10 atoms in the primitive cell, and ended within 0.03 Å of the higher symmetry of space group P4mm."], "on_the_method": {"known_error": "In our only tests with gaps over 1 eV in r²SCAN, on three oxides and TiCoSb, whose gaps reach 2.2 eV, it fell short of all 14 measured coefficients, typically by a third."}}, "run_times": {"this_property": ["r²SCAN+SOC single point with band energies, 9 runs (10 atoms, 64 k-points): from 15 s (bands at 19 k-points) to 34 s (bands at 141 k-points) on 16 vCPUs (AMD EPYC), summing to 4.2 min.", "Gaussian-process model of a hybrid's correction to the bands, 5 runs: 3 to 4 s each on 4 vCPUs (AMD EPYC), summing to 16 s.", "HSE06+SOC single point with band energies, 4 runs (10 atoms, 36 k-points, light settings): from 2.3 min (bands at 20 k-points) to 2.5 min (bands at 16 k-points) on 16 vCPUs (AMD EPYC), summing to 9.7 min.", "BoltzTraP2, band interpolation and Boltzmann transport (10 atoms, 12 bands, 631 irreducible k-points): 13 s on 4 vCPUs (AMD EPYC).", "BoltzTraP2, band interpolation and search for valleys (10 atoms, 12 bands, 631 irreducible k-points): 7 s on 4 vCPUs (AMD EPYC).", "Together these used 3.8 vCPU-hours."]}}